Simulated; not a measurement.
{"formula": "CeNiSi", "space_group": "I4_1md", "property": "Bader charges", "method": {"name": "r²SCAN, with Bader's analysis of the density", "program": "our DFT code", "known_error": "In our tests on over 100 crystals, our DFT code's and VASP's mean charges of an element differed by 0.01 e in the median, and by about 0.3 e at most, in perchlorates, where our DFT code's match a calculation with all the electrons."}, "notes": ["A Bader charge is not an oxidation state: in a salt it's usually smaller, and in an alloy it also counts how the atoms share the space.", "Our own script averages the atoms' charges, and gives any maximum of the density on a bond between two like atoms of a non-metal or metalloid to those atoms.", "Electrons between the atoms, as in an electride, count as an atom's unless the density has a maximum there.", "The remaining notes are on the crystal's structure and ground state.", "r²SCAN leaves the 4f electron of trivalent Ce at the Fermi level, which can make an insulator a metal. A partly filled 4f shell has several states in r²SCAN, and a calculation can end in one that is up to 0.1 eV per atom above the lowest.", "r²SCAN can give a metal moments that are too large, or that the real one lacks, and can choose the wrong order."], "structure": {"cell": {"a": 4.038, "c": 13.893}, "sites": [["Ce", "4a", 0, 0, 0], ["Ni", "4a", 0, 0, 0.4121], ["Si", "4a", 0, 0, 0.5808]], "relaxed_in": "r²SCAN", "starting_structure": "a calculated one from the Materials Project"}, "values": {"mean_charges_e": {"Ce": 1.49, "Ni": -0.8, "Si": -0.69}, "mean_basin_volumes_Å3": {"Ce": 20.1, "Ni": 17.0, "Si": 19.5}}, "ground_state": {"method": "r²SCAN", "program": "our DFT code", "energy_above_hull_meV_per_atom": 4, "magnetic_order": "ferromagnetic"}, "run_times": {"this_property": ["Our DFT code, r²SCAN single point with Bader charges (6 atoms, 784 k-points, spin-polarised): 2.8 min on 4 vCPUs (AMD EPYC)."]}}